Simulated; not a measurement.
{"formula": "Mg2Pt3O8", "space_group": "C2/m", "property": "point defect", "of": {"defect": "Ni on Mg's site"}, "method": {"name": "r²SCAN supercell at one k-point, searched from several starting structures in PBEsol, relaxed in VASP, given its energies by single points in our DFT code, corrected for its size, and set against HSE06's band edges", "program": "VASP 6.6.1 for the supercells' structures, with our DFT code for their energies, our DFT code for the band edges and the permittivity, and pydefect 0.10.1 for the correction", "known_error": "Twenty-nine levels of Ti to Cu, nearly all in tetrahedral semiconductors, were 0.2 eV from measured ones on average, but both in gaps of over 3.5 eV were 0.8 too high; formation energies were 0.5 eV off for Schottky and Frenkel pairs, nearly all in halides, and a like calculation of neutral oxygen vacancies was 0.8 eV off. All those tests but the oxygen vacancies' had VASP's energies for the supercells, and not our DFT code's. The cells weren't relaxed again in our DFT code, which would usually change the energies only slightly."}, "notes": ["Charges from +2 to −4 were calculated, in a supercell of 78 atoms whose images lie 9.6 Å apart. There, at one mean-value k-point, away from Γ, VASP relaxed 37 defect structures with PBEsol, and then, with r²SCAN, the best at each charge that the defect held. A relaxation stops, often at its first step in the second functional, once it is predicted to gain under 4 meV more in the first or 8 meV in the second, and that gain is counted. One that runs out of steps may have up to 50 meV left. The size correction (after Kumagai and Oba) uses a static permittivity of 7.3 to 10.3 by axis.", "Where Ni has a partly filled d or f shell, its levels are less sure, since r²SCAN misplaces such a shell.", "The remaining notes are on the crystal's structure and ground state.", "In our tests on compounds of Rh, Ir, Pd, Pt or Au with oxygen or a halogen, the gap in r²SCAN was typically 30 to 50% narrower than HSE06's, which may itself be too wide."], "caution": "Some of these results are doubtful; see the notes after them.", "values": {"host_band_gap_eV": 3.04, "stable_charges": [0], "further_charges_may_be_stable": true, "transition_levels": [], "formation_energy_with_fermi_level_at_valence_band_top_eV": {"+1": 0.56, "0": 0.32}, "formation_energy_with_fermi_level_in_mid_gap_eV": 0.32, "growth_for_these_energies": {"chemical_potentials_from_elements_at_0_K_eV": {"Ni": -2.13, "Mg": -5.71}, "in_equilibrium_with": ["the phases into which the crystal would decompose, in its place", "solid PtO₂ from the Materials Project", "solid Mg₂PtO₄ (structure by analogy)", "solid MgNi₂O₄ from our own calculations", "solid MgPt₃O₆ from the Materials Project"]}, "unpaired_electrons": {"0": 2}}, "structure": {"cell": {"a": 9.634, "b": 6.03, "c": 5.297, "beta": 100.75}, "sites": [["Mg", "4i", 0.2976, 0, 0.9202], ["Pt", "2a", 0, 0, 0], ["Pt", "4h", 0, 0.2516, 0.5], ["O", "4i", 0.1046, 0, 0.3645], ["O", "4i", 0.3961, 0, 0.6274], ["O", "8j", 0.1224, 0.2276, 0.8574]], "relaxed_in": "r²SCAN", "starting_structure": "a calculated one from the Alexandria database"}, "ground_state": {"method": "r²SCAN", "program": "our DFT code", "energy_above_hull_meV_per_atom": 35, "magnetic_order": "none"}, "notes_on_the_results": {"notes": ["Aligned by the mean electrostatic potential, HSE06's valence-band top lies 0.91 eV below r²SCAN's, and its conduction-band bottom 0.44 eV above r²SCAN's, whose gap is 1.69 eV with the supercell's settings. These values leave out spin–orbit coupling, which widens the ground state's gap by 0.04 eV. Unless it is said below, a deep level stays put while those edges move, so its depth changes by that edge's shift.", "The formation energies and levels are from single points in our DFT code with r²SCAN, at the same k-point, on the structures that VASP relaxed: the perfect cell's and the defect's at charges of +2, +1, 0, −1, −2, −3 and −4. The elements' energies are our DFT code's too, as the chemical potentials are. The structures, the spins, the orbitals that decide which states count and the relaxation that follows a capture are VASP's. So are r²SCAN's own gap and band edges above.", "No positive state was found to be stable in the gap (though the crossing (+1/0) lies only 0.24 eV inside the valence band).", "At a charge of 0, with two unpaired electrons and 83% of the atoms' spin on one Ni, it has 5 O at 1.97 to 2.12 Å, where Mg had 5 O at 1.96 to 2.15 Å. At a charge of −1, with one unpaired electron and 67% of the atoms' spin on one Ni, it has 5 O at 2.01 to 2.10 Å, where Mg had 5 O at 1.96 to 2.15 Å. At a charge of −2, with two unpaired electrons and 45% of the atoms' spin on one Ni, it has 5 O at 1.94 to 2.16 Å, where Mg had 5 O at 1.96 to 2.15 Å.", "By these energies the crystal can't form from O₂ at 1000 K and 1 bar (−1.10 eV for O), so, of the growths that its competing phases allow, the one that needs the least of that gas is taken, whether or not it is the best. These energies put the crystal 35 meV per atom above its competing phases of other formulas, so it is taken as level with them, which narrows the chemical potentials' range or fixes them.", "The following capture's numbers are only for information, and aren't settled, since the energy of one of its two charges isn't. At a charge of −1 the defect can capture a hole from the valence-band top, which frees 2.75 eV. The atoms then move, by 1.3 amu^½ Å in mass-weighted distance, and give 0.22 eV to phonons, so the emission peaks at 2.54 eV. Of that relaxation, 0.12 eV is the correction for the cell's size, mostly for the ions' polarisation beyond it. The motion and its forces are only those within the cell. By the forces that set off that motion, the phonons' mean energy is 54 meV, and so the Huang–Rhys factor is 4.0. That makes the band 0.26 eV wide at half its height in the cold, and 0.29 eV at 300 K. The two states' parabolas cross 7.4 eV up, which is the classical barrier to capture without light. Any error in HSE06's gap passes into these energies.", "At a charge of −1, but for the move of the conduction-band bottom to HSE06's, electrons are bound hardly more deeply than in the perfect crystal, if at all, and may lie on the host. So that charge isn't counted. At a charge of −2, but for the move of the conduction-band bottom to HSE06's, electrons are bound hardly more deeply than in the perfect crystal, if at all, and may lie on the host. So that charge isn't counted. Whether a charge more negative than 0 is stable isn't known, since that turns on an energy that this method can't give.", "These numbers aren't settled, and are only for information. Counted from the valence-band top, the runs put the level (0/−1) at 2.75 eV and the level (−1/−2) at 2.82 eV.", "At a charge of +1, where it isn't stable, the last carriers may be the band's own, which only so small a cell holds near the defect. An electron that might trap itself beside it wasn't sought. Only the nearest neighbours are listed, so longer bonds may be left out. In such a compound of Pt, HSE06's gap may be too wide as well as too narrow, and the levels' depths err with it. The edges' error also passes into the formation energies of charged states, and of those with a shallow or localised carrier.", "At one or more charges, the potentials at the distant atoms, on which the correction for the supercell's size is aligned, disagree among themselves. So that correction is unusually uncertain there, and the values that it's likeliest to spoil aren't given.", "The remaining notes are on the crystal's structure and ground state.", "Another structure of this formula, one built by analogy with a form of Ca₂Pt₃O₈, in space group R-3m, lies 8 meV per atom below the crystal."]}, "run_times": {"this_property": ["Our DFT code, r²SCAN single point (13 atoms, 72 k-points): 11 s on 4 vCPUs (Intel Xeon).", "Our DFT code, HSE06 single point with band energies (13 atoms, 75 k-points, bands at 6 k-points): 98 s on 16 vCPUs (Intel Xeon).", "Our DFT code, r²SCAN single point with band energies (13 atoms, 135 k-points, bands at 4 k-points): 14 s on 4 vCPUs (Intel Xeon).", "Our DFT code, r²SCAN DFPT Γ-point phonons, permittivity and Born charges with their ground state (13 atoms, 5×5×5 k-mesh, further k-points of its own for the field's response): 51 s on 16 vCPUs (AMD EPYC).", "pydefect, finite-size charge corrections, 45 runs: 1 to 3 s each on 4 vCPUs, summing to 91 s.", "Our DFT code, r²SCAN single point, 8 runs (78 atoms, 1 k-point): from 34 s (charged cell) to 80 s (spin-polarised, charged cell) on 4 vCPUs (Intel Xeon), summing to 8.0 min.", "Its runs, timed or not, include those on the perfect crystal, and any on an element, but not those behind its hull of competing phases."]}}